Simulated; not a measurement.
{"title": "Ligand exchange on a hydrogen-ended face, on Ge(111), with one H on each top Ge atom: Hf(NMe₂)₄ binds at Ge–H and loses NMe₂ as HNMe₂", "sort": "ligand exchange on a hydrogen-ended face", "process": "Steps of this sort occur in a precursor's half-cycle of atomic layer deposition. These molecules and this surface are one of many combinations that were calculated for comparison, and need not be a working process.", "equation": "Ge–H* + Hf(NMe₂)₄ → Ge–Hf(NMe₂)₃* + HNMe₂", "notation": "A star marks what is bound to the surface. NMe₂ is dimethylamido.", "surface": "Ge(111), with one H on each top Ge atom", "molecules": ["Hf(NMe₂)₄, tetrakis(dimethylamido)hafnium (TDMAH)", "HNMe₂, dimethylamine"], "series": [{"series": "on several surfaces: Hf(NMe₂)₄ binds at X–H and loses NMe₂ as HNMe₂", "what_changes": "the surface", "here": "Ge(111), with one H on each top Ge atom"}, {"series": "on Ge(111), with one H on each top Ge atom: M(NMe₂)₄ binds at Ge–H and loses NMe₂ as HNMe₂", "what_changes": "the central atom M", "here": "Hf"}, {"series": "on Ge(111), with one H on each top Ge atom: HfL₄ binds at Ge–H and loses L as HL", "what_changes": "the ligand L", "here": "NMe₂"}], "method": {"slab": "The slab was cut from the bulk crystal, with 3 bilayers and an H-capped back. The lowest bilayer and its H are held. The cell has r²SCAN+rVV10's own lattice constants. For this record DFT relaxed all but the 27 held atoms of the slab's 72 (Ge₅₄H₁₈), in a periodic cell of 12.00 by 12.00 Å at 120° (1.25 nm²) that is 30 Å high.", "dft": "Plane-wave PAW DFT in our DFT code, with a cutoff of 510 eV (around which the plane waves fade out), a 2×2 mesh of k-points shifted from Γ by 0.5 and 0.5 of a step, Gaussian smearing of 0.01 eV and a dipole correction. Each gas is one molecule in a box, at the same cutoff. Structures were converged on r²SCAN+rVV10's own forces, to 0.03 eV/Å unless a doubt says otherwise, by our optimiser, in which a learned potential only chooses the next point. Each energy is then a single point with a search for lower electronic states, magnetic ones included. The values in HSE06-D3(BJ), rev-vdW-DF2, RPBE and ωB97M-V are such single points on r²SCAN+rVV10's structures, and not those methods' own minima or saddles. RPBE has no dispersion term, so can put a state that dispersion binds, as it does a large adsorbed molecule, far too high.", "search": "Paths were searched with the potential PET-MAD (PET-MAD-S 1.6, learned from r²SCAN without spin), with D3(BJ) added. From 2 choices of reacting atoms it relaxed 265 poses with the bonds half made, tried to climb from 33 of them to saddles, and drove the bonds from 20 other starts, and found 18 paths, repeats included. A second learned potential made 161 further searches for saddles and relaxed 200 poses of the adsorbed gas. The path that is given began as the second potential's proposal. 5 of the lowest paths were then tried in DFT. The record gives one that runs downhill from the gas if there is one, and otherwise the lowest, preferring those without side reactions. Each saddle has a negative curvature in DFT, and was followed down on both sides. A lower path, or another reaction altogether, may exist. Any barrier between the gas and the path's start wasn't searched for in DFT.", "zero_point_terms": "They are harmonic, from the vibrations of 18 atoms at and around the reacting bonds, with all the others held. Each is for r²SCAN+rVV10's own states, and needn't suit a method whose value is between others. None is given for a value whose free molecule isn't wholly among those atoms.", "warnings": "The optimiser's points go through the program's interface for dynamics, which can warn of a trajectory's energy whenever the search jumps to an unrelated structure. A real change of electronic state at a given structure shows against its single point, and is then listed as a doubt."}, "known_errors": ["This sort of step hasn't been checked against measurements. Where 17 of our saddles' energies from the gas were set against experiments, mostly for small molecules on silicon and metals, r²SCAN+rVV10 was off by 0.38 eV on average (70% of their mean size), and too low in 16. On the same structures the error was 0.30 eV (55%) in rev-vdW-DF2, 0.28 eV (51%) in RPBE.", "In 97 random steps of this kind, searched with one potential, a second search with twice the tries found a path more than 0.1 eV lower, or one with no barrier, in 16, where barriers averaged 0.9 eV. Three slower ones hadn't ended, and neither search can find a mechanism that wasn't among its routes.", "On our structures, mostly of non-metals, VASP's single points repeated 133 of r²SCAN+rVV10's barriers to 0.008 eV on average (1% of their mean size), and 159 reaction energies to 0.012 eV (1%). A finer k-mesh moved such values by under 0.01 eV on average (under 1%), and by 0.17 eV at most.", "Energies are electronic ones, extrapolated to no smearing, with no zero-point, thermal or entropy terms and no spin–orbit coupling. They hold for this slab and coverage, and the slab's size wasn't varied for this case."], "reacting_bonds": {"site_and_mechanism": "at a GeH bonded to three Ge, with that group's own hydrogen", "bonds_to_form": ["H67–N75", "Hf73–Ge49"], "bonds_to_break": ["Ge49–H67"], "bonds_free_to_break_or_stay": ["Hf73–N75"]}, "outcome": "One saddle was found on the path. The path's largest rise is from the path's end to the products apart.", "values": [{"quantity": "barrier", "definition": "The energy of the saddle less that of the adsorbed complex. The path itself starts 0.06 eV above the latter, and no barrier between those two was calculated.", "eV": {"r²SCAN+rVV10": 0.36, "HSE06-D3(BJ)": 0.41, "rev-vdW-DF2": 0.28, "RPBE": 0.29, "ωB97M-V": 0.62}, "agreement": "The slab's 4 methods with dispersion span 0.34 eV, or 94% of r²SCAN+rVV10's value.", "zero_point_term_to_add_eV": {"r²SCAN+rVV10": -0.03}}, {"quantity": "saddle's energy from the gas", "definition": "The energy of the saddle less that of the reactants apart. It's negative where the saddle lies below the gas's level.", "eV": {"r²SCAN+rVV10": -0.25, "HSE06-D3(BJ)": -0.37, "rev-vdW-DF2": -0.24, "RPBE": 0.9, "ωB97M-V": -0.1}, "agreement": "The slab's 4 methods with dispersion agree on the sign, and span 0.27 eV, or 108% of r²SCAN+rVV10's value. RPBE, without dispersion, has the opposite sign to r²SCAN+rVV10."}, {"quantity": "reverse barrier", "definition": "The energy of the saddle less that of the path's end.", "eV": {"r²SCAN+rVV10": 0.6, "HSE06-D3(BJ)": 0.7, "rev-vdW-DF2": 0.55, "RPBE": 0.0, "ωB97M-V": 0.79}, "agreement": "The slab's 4 methods with dispersion span 0.24 eV, or 40% of r²SCAN+rVV10's value.", "zero_point_term_to_add_eV": {"r²SCAN+rVV10": -0.23}}, {"quantity": "largest rise", "definition": "Each method's own largest rise from one state to a later one, between the reactants and the products, among the states that it calculated. In r²SCAN+rVV10 it's from the path's end to the products apart.", "eV": {"r²SCAN+rVV10": 0.43, "HSE06-D3(BJ)": 0.41, "rev-vdW-DF2": 0.37, "RPBE": 0.9, "ωB97M-V": 0.62}, "agreement": "The slab's 4 methods with dispersion span 0.25 eV, or 58% of r²SCAN+rVV10's value.", "zero_point_term_to_add_eV": {"r²SCAN+rVV10": -0.09}}, {"quantity": "adsorption energy", "definition": "The energy of the adsorbed complex less that of the reactants apart. It's negative where the gas binds, before it reacts. Only places near the reacting sites were searched.", "eV": {"r²SCAN+rVV10": -0.61, "HSE06-D3(BJ)": -0.78, "rev-vdW-DF2": -0.53, "RPBE": 0.62, "ωB97M-V": -0.73}, "agreement": "The slab's 4 methods with dispersion agree on the sign, and span 0.25 eV, or 41% of r²SCAN+rVV10's value. RPBE, without dispersion, has the opposite sign to r²SCAN+rVV10."}, {"quantity": "reaction energy", "definition": "The energy of the products apart less that of the reactants apart. It's negative where the step releases energy. The surface after was relaxed from this path's end, and may not be in its lowest form.", "eV": {"r²SCAN+rVV10": -0.42, "HSE06-D3(BJ)": -0.72, "rev-vdW-DF2": -0.42, "RPBE": 0.43, "ωB97M-V": -0.5}, "agreement": "The slab's 4 methods with dispersion agree on the sign, and span 0.30 eV, or 71% of r²SCAN+rVV10's value. RPBE, without dispersion, has the opposite sign to r²SCAN+rVV10."}, {"quantity": "reaction energy before anything leaves", "definition": "The energy of the path's end less that of the reactants apart.", "eV": {"r²SCAN+rVV10": -0.85, "HSE06-D3(BJ)": -1.07, "rev-vdW-DF2": -0.79, "RPBE": 0.9, "ωB97M-V": -0.9}, "agreement": "The slab's 4 methods with dispersion agree on the sign, and span 0.28 eV, or 33% of r²SCAN+rVV10's value. RPBE, without dispersion, has the opposite sign to r²SCAN+rVV10."}, {"quantity": "desorption energy of what leaves", "definition": "The energy of the products apart less that of the path's end. It includes the surface's relaxation afterwards, and no barrier to it was searched for.", "eV": {"r²SCAN+rVV10": 0.43, "HSE06-D3(BJ)": 0.35, "rev-vdW-DF2": 0.37, "RPBE": -0.46, "ωB97M-V": 0.4}, "agreement": "The slab's 4 methods with dispersion agree on the sign, and span 0.08 eV, or 19% of r²SCAN+rVV10's value. RPBE, without dispersion, has the opposite sign to r²SCAN+rVV10.", "zero_point_term_to_add_eV": {"r²SCAN+rVV10": -0.09}}], "rate_constants": {"about": "log₁₀ of rates in s⁻¹ over one saddle at one site, by harmonic transition-state theory. Each takes its method's energies, and r²SCAN+rVV10's quantum vibrations of the atoms that the zero-point terms cover, with those under 50 cm⁻¹ raised to that. The spread is that of the methods with dispersion. It isn't the whole error, since tunnelling, other paths, anharmonic motion and the other atoms' entropy are left out. None is given where a barrier is too low for the theory, or from a molecule that the method binds by under 3kT. They haven't been checked against measurements, and aren't rates of growth or etching.", "tables": [{"of": "From the adsorbed complex over the saddle. The molecule can desorb instead, so this doesn't rank gases by how readily they react.", "rates": [{"celsius": 100, "log10_per_second": {"r²SCAN+rVV10": 7.5, "HSE06-D3(BJ)": 6.8, "rev-vdW-DF2": 8.5, "RPBE": null, "ωB97M-V": 3.9}, "spread_in_decades": 4.6}, {"celsius": 200, "log10_per_second": {"r²SCAN+rVV10": 8.5, "HSE06-D3(BJ)": 7.9, "rev-vdW-DF2": 9.3, "RPBE": null, "ωB97M-V": 5.7}, "spread_in_decades": 3.6}, {"celsius": 300, "log10_per_second": {"r²SCAN+rVV10": 9.1, "HSE06-D3(BJ)": 8.6, "rev-vdW-DF2": 9.8, "RPBE": null, "ωB97M-V": 6.8}, "spread_in_decades": 3.0}, {"celsius": 400, "log10_per_second": {"r²SCAN+rVV10": 9.6, "HSE06-D3(BJ)": 9.1, "rev-vdW-DF2": 10.1, "RPBE": null, "ωB97M-V": 7.6}, "spread_in_decades": 2.5}]}, {"of": "Backwards from the path's end over the saddle. The molecule can desorb instead, so this doesn't rank gases by how readily they react.", "rates": [{"celsius": 100, "log10_per_second": {"r²SCAN+rVV10": 7.7, "HSE06-D3(BJ)": 6.4, "rev-vdW-DF2": 8.5, "RPBE": null, "ωB97M-V": 5.2}, "spread_in_decades": 3.3}, {"celsius": 200, "log10_per_second": {"r²SCAN+rVV10": 8.9, "HSE06-D3(BJ)": 7.8, "rev-vdW-DF2": 9.5, "RPBE": null, "ωB97M-V": 6.9}, "spread_in_decades": 2.6}, {"celsius": 300, "log10_per_second": {"r²SCAN+rVV10": 9.7, "HSE06-D3(BJ)": 8.8, "rev-vdW-DF2": 10.2, "RPBE": null, "ωB97M-V": 8.0}, "spread_in_decades": 2.2}, {"celsius": 400, "log10_per_second": {"r²SCAN+rVV10": 10.2, "HSE06-D3(BJ)": 9.5, "rev-vdW-DF2": 10.6, "RPBE": null, "ωB97M-V": 8.8}, "spread_in_decades": 1.8}]}]}, "notes": ["Where two minima follow each other on the path, the saddle between them wasn't located. They can differ in conformation or in bonding.", "A separate search over sites and conformers found no product of this equation alone that lies more than 0.05 eV below this path's."], "states": {"about": "All of these are r²SCAN+rVV10's, unless a key names another method. An atom's number is its place in the cell, and a bonded neighbour is any atom within about 1.3 times the sum of the covalent radii, which at a saddle can be a mere contact. Energies count from the surface before the step, with any arriving gas far away. An imaginary wavenumber is from DFT's curvature along a direction that the optimiser's model gave, so its size is a lower limit. Stiff vibrations are the harmonic ones above 1300 cm⁻¹, of the atoms around the reacting bonds alone. Bader's charges are left out where their basins were doubtful, and on a slab with covalent bonds between like atoms, where their signs can mislead. Löwdin's are on another scale, and are too positive by the electrons that their orbitals miss, as their mean shows. A slab's gap and edges are those of the whole thin slab at its k-points, surface states and underside included, so they aren't the material's own. Those points omit Γ, so they can overstate even the slab's gap, and serve only to compare states. Where a molecule has no bound empty level, its LUMO is a state of its box. The dipole is the whole cell's, and is positive where its positive end is on top.", "in_order": [{"state": "the surface before the step", "is": "a minimum", "lengths_Å": {"Ge49–H67": 1.54}, "stiff_vibrations_per_cm": [2039], "bonded_neighbours_Å": {"Ge49": "H67 1.54, Ge43 2.44, Ge42 2.44, Ge40 2.44", "H67": "Ge49 1.54"}, "loewdin_charges_e": {"Ge49": 0.1, "H67": -0.02, "mean of all atoms": 0.03}, "gap_eV": {"r²SCAN+rVV10": 1.48, "HSE06-D3(BJ)": 1.82}, "band_edges_from_the_vacuum_eV": {"r²SCAN+rVV10": {"highest_filled": -4.68, "lowest_empty": -3.2}, "HSE06-D3(BJ)": {"highest_filled": -4.85, "lowest_empty": -3.02}}, "dipole_e_Å": 0.01}, {"state": "the arriving gas", "is": "a molecule of HfC₈H₂₄N₄", "lengths_Å": {"Hf73–N75": 2.03}, "bonded_neighbours_Å": {"Hf73": "N102 2.03, N75 2.03, N84 2.03, N93 2.04", "N75": "C76 1.44, C74 1.45, Hf73 2.03"}, "loewdin_charges_e": {"Hf73": 1.31, "N75": -0.43, "mean of all atoms": 0.04}, "homo_lumo_gap_eV": {"r²SCAN+rVV10": 4.44, "HSE06-D3(BJ)": 4.79}}, {"state": "the adsorbed complex", "is": "a minimum off the path, the lowest that was found with the gas whole, which may lie at another site", "energy_eV": -0.61, "lengths_Å": {"Hf73–N75": 2.04, "N93–H69": 2.66, "H90–H67": 2.27}, "bonded_neighbours_Å": {"H67": "Ge49 1.54", "H69": "Ge51 1.54", "Hf73": "N102 2.03, N93 2.03, N84 2.04, N75 2.04", "N75": "C76 1.45, C74 1.45, Hf73 2.04", "H90": "C85 1.10", "N93": "C94 1.44, C92 1.45, Hf73 2.03"}, "loewdin_charges_e": {"H67": -0.03, "H69": -0.03, "Hf73": 1.3, "N75": -0.45, "H90": 0.15, "N93": -0.42, "mean of all atoms": 0.03}, "gap_eV": {"r²SCAN+rVV10": 1.47, "HSE06-D3(BJ)": 1.82}, "dipole_e_Å": 0.16}, {"state": "the path's start", "is": "a minimum", "energy_eV": -0.55, "lengths_Å": {"H67–N75": 2.6, "Hf73–Ge49": 5.1, "Ge49–H67": 1.54, "Hf73–N75": 2.06}}, {"state": "the saddle", "is": "a saddle", "energy_eV": -0.25, "lengths_Å": {"H67–N75": 1.47, "Hf73–Ge49": 4.76, "Ge49–H67": 1.75, "Hf73–N75": 2.14}, "angles_deg": {"Ge49–H67–N75": 162, "Hf73–N75–H67": 116, "H67–Ge49–Hf73": 14, "N75–Hf73–Ge49": 33}, "imaginary_wavenumber_per_cm": 760, "bonded_neighbours_Å": {"Ge49": "H67 1.75, Ge42 2.45, Ge40 2.46, Ge43 2.46", "H67": "Ge49 1.75", "Hf73": "N84 2.00, N102 2.01, N93 2.02, N75 2.14", "N75": "C76 1.46, C74 1.46, Hf73 2.14"}, "loewdin_charges_e": {"Ge49": -0.08, "H67": 0.1, "Hf73": 1.31, "N75": -0.41, "mean of all atoms": 0.03}, "gap_eV": {"r²SCAN+rVV10": 1.46, "HSE06-D3(BJ)": 1.81}, "dipole_e_Å": 0.93}, {"state": "intermediate 1", "is": "a minimum", "energy_eV": -0.51, "lengths_Å": {"H67–N75": 1.08, "Hf73–Ge49": 4.77, "Ge49–H67": 2.23, "Hf73–N75": 2.23}}, {"state": "the path's end", "is": "a minimum", "energy_eV": -0.85, "lengths_Å": {"H67–N75": 1.02, "Hf73–Ge49": 3.08, "Ge49–H67": 2.94, "Hf73–N75": 2.31}, "bonded_neighbours_Å": {"Ge49": "Ge42 2.49, Ge43 2.49, Ge40 2.49, Hf73 3.08", "H67": "N75 1.02", "Hf73": "N102 2.01, N84 2.02, N93 2.07, N75 2.31, C101 2.77, C85 2.84, Ge49 3.08", "N75": "H67 1.02, C76 1.47, C74 1.48, Hf73 2.31"}, "loewdin_charges_e": {"Ge49": -0.27, "H67": 0.31, "Hf73": 1.23, "N75": -0.32, "mean of all atoms": 0.03}, "gap_eV": {"r²SCAN+rVV10": 1.43, "HSE06-D3(BJ)": 1.78}, "dipole_e_Å": 0.83}, {"state": "the surface after the step", "is": "a minimum", "lengths_Å": {"Hf73–Ge49": 2.8}, "bonded_neighbours_Å": {"Ge49": "Ge42 2.46, Ge43 2.46, Ge40 2.47, Hf73 2.80", "Hf73": "N84 2.01, N93 2.01, N102 2.01, Ge49 2.80, C101 2.84, C92 2.84, C85 2.84"}, "loewdin_charges_e": {"Ge49": -0.26, "Hf73": 1.17, "mean of all atoms": 0.03}, "gap_eV": {"r²SCAN+rVV10": 1.45, "HSE06-D3(BJ)": 1.8}, "band_edges_from_the_vacuum_eV": {"r²SCAN+rVV10": {"highest_filled": -3.71, "lowest_empty": -2.26}, "HSE06-D3(BJ)": {"highest_filled": -3.91, "lowest_empty": -2.11}}, "dipole_e_Å": 0.68}, {"state": "the leaving gas", "is": "a molecule of C₂H₇N", "lengths_Å": {"H67–N75": 1.01}, "bonded_neighbours_Å": {"H67": "N75 1.01", "N75": "H67 1.01, C74 1.45, C76 1.45"}, "loewdin_charges_e": {"H67": 0.31, "N75": -0.41, "mean of all atoms": 0.04}, "homo_lumo_gap_eV": {"r²SCAN+rVV10": 5.15, "HSE06-D3(BJ)": 5.61}}]}, "structures": {"about": "Positions in Å of the reacting groups and the atoms that hold them, with the vacuum along +z. The slab is periodic in its plane, so two bonded atoms may be printed a cell apart. The minima and saddles are r²SCAN+rVV10's.", "the path's start": "Ge40 -5.99 8.08 14.06; Ge42 -3.99 4.61 14.04; Ge43 -2.00 8.07 14.09; Ge49 -4.00 6.91 14.86; H67 -4.05 6.85 16.40; Hf73 -4.81 6.47 19.87; C74 -2.34 7.84 18.58; N75 -3.78 7.87 18.78; C76 -4.37 9.03 18.16; H77 -2.08 7.83 17.51; H78 -1.85 8.73 19.01; H79 -1.90 6.95 19.04; H80 -3.98 9.97 18.59; H81 -5.46 9.03 18.28; H82 -4.16 9.07 17.08; C83 -3.19 3.94 20.94; N84 -3.76 4.74 19.88; C85 -3.40 4.26 18.56; H86 -2.09 3.91 20.87; H87 -3.46 4.34 21.91; H88 -3.54 2.90 20.89; H89 -3.82 4.90 17.78; H90 -3.77 3.24 18.38; H91 -2.31 4.25 18.41; C92 -3.84 7.87 22.42; N93 -4.90 7.10 21.80; C94 -6.03 6.93 22.69; H95 -3.00 8.00 21.73; H96 -3.46 7.38 23.33; H97 -4.18 8.88 22.71; H98 -6.82 6.35 22.21; H99 -5.74 6.39 23.61; H100 -6.45 7.89 23.01; C101 -7.64 7.29 19.43; N102 -6.73 6.16 19.27; C103 -7.41 4.97 18.81; H104 -7.11 8.16 19.84; H105 -8.09 7.60 18.48; H106 -8.46 7.05 20.12; H107 -6.71 4.14 18.72; H108 -8.21 4.67 19.51; H109 -7.88 5.12 17.83", "the saddle": "Ge40 -5.93 8.05 14.07; Ge42 -4.00 4.67 14.09; Ge43 -2.05 8.04 14.10; Ge49 -4.01 6.91 15.08; H67 -4.07 6.92 16.83; Hf73 -4.99 6.17 19.68; C74 -2.45 7.33 18.29; N75 -3.92 7.34 18.24; C76 -4.42 8.70 18.08; H77 -2.04 7.72 17.35; H78 -2.07 7.97 19.10; H79 -2.08 6.31 18.43; H80 -4.11 9.35 18.91; H81 -5.51 8.70 18.01; H82 -4.03 9.15 17.15; C83 -3.38 3.67 20.86; N84 -4.06 4.40 19.81; C85 -4.04 3.71 18.53; H86 -2.33 3.48 20.61; H87 -3.42 4.23 21.79; H88 -3.86 2.69 21.03; H89 -4.50 4.32 17.75; H90 -4.60 2.76 18.56; H91 -3.02 3.49 18.20; C92 -3.50 7.31 21.92; N93 -4.86 7.08 21.48; C94 -5.83 7.58 22.41; H95 -2.77 6.89 21.21; H96 -3.30 6.84 22.89; H97 -3.27 8.38 22.02; H98 -6.85 7.37 22.06; H99 -5.72 7.11 23.40; H100 -5.74 8.67 22.55; C101 -7.73 7.17 19.31; N102 -6.92 5.97 19.15; C103 -7.71 4.84 18.71; H104 -7.12 8.01 19.66; H105 -8.20 7.48 18.37; H106 -8.53 7.02 20.05; H107 -7.07 3.95 18.61; H108 -8.51 4.61 19.42; H109 -8.17 5.03 17.73", "the path's end": "Ge40 -5.90 8.01 14.14; Ge42 -3.99 4.73 14.13; Ge43 -2.08 8.03 14.13; Ge49 -3.98 6.92 15.29; H67 -3.18 9.14 17.05; Hf73 -4.00 6.80 18.37; C74 -1.59 8.58 18.16; N75 -3.03 8.87 18.02; C76 -3.41 10.01 18.87; H77 -0.99 9.46 17.93; H78 -1.40 8.27 19.19; H79 -1.31 7.78 17.47; H80 -3.23 9.75 19.91; H81 -4.47 10.24 18.74; H82 -2.83 10.90 18.60; C83 -1.42 4.89 18.59; N84 -2.83 5.16 18.39; C85 -3.65 4.00 18.65; H86 -1.06 4.11 17.90; H87 -0.82 5.78 18.42; H88 -1.23 4.53 19.62; H89 -4.72 4.24 18.52; H90 -3.53 3.62 19.68; H91 -3.44 3.18 17.95; C92 -2.60 6.97 21.17; N93 -3.80 7.21 20.39; C94 -4.81 7.79 21.24; H95 -1.83 6.48 20.58; H96 -2.81 6.32 22.04; H97 -2.17 7.90 21.58; H98 -5.74 7.95 20.70; H99 -5.02 7.15 22.11; H100 -4.49 8.77 21.66; C101 -6.49 8.01 18.20; N102 -6.00 6.66 18.41; C103 -7.03 5.77 18.89; H104 -5.67 8.67 17.86; H105 -7.24 8.07 17.41; H106 -6.92 8.46 19.11; H107 -6.64 4.77 19.06; H108 -7.45 6.13 19.84; H109 -7.86 5.69 18.17"}, "run_times": ["search for the step's paths with the learned potential PET-MAD and D3(BJ) (109 atoms): 4,624 s on 16 vCPUs (AMD EPYC).", "first guesses at the step's saddles with the learned potential PET-MAD and D3(BJ) (109 atoms): 574 s on 16 vCPUs (AMD EPYC).", "searches for saddles and their ends with a learned potential, and not DFT, 3 runs (109 atoms): 24 to 191 s each on one shared H100.", "turning groups about their bonds, with no energies: 3 s on 4 vCPUs (AMD EPYC).", "relaxations with a learned potential, and not DFT, 2 runs (99 to 109 atoms): 35 to 38 s each on one shared H100.", "checks of the proposed structures with the learned potential PET-MAD and D3(BJ), 2 runs (109 atoms): 85 to 215 s each on 8 vCPUs (AMD EPYC).", "r²SCAN+rVV10 relaxation in our DFT code, with the learned potential PET-MAD choosing the steps, 10 runs (72 to 109 atoms): 66 to 428 s each on 16 vCPUs (AMD EPYC, Intel Xeon).", "r²SCAN+rVV10 single point in our DFT code, with a search for lower electronic states, 14 runs (72 to 109 atoms): 135 to 596 s each on 16 vCPUs (AMD EPYC, Intel Xeon).", "r²SCAN+rVV10 relaxation of a molecule in our DFT code, with the learned potential PET-MAD choosing the steps (37 atoms): 147 s on 16 vCPUs (AMD EPYC).", "r²SCAN+rVV10 single point of a molecule in our DFT code, with a search for lower electronic states (37 atoms): 45 s on 16 vCPUs (AMD EPYC).", "r²SCAN+rVV10 search for saddles and their ends in our DFT code, with the learned potential PET-MAD choosing the steps (109 atoms): 2,792 s on 16 vCPUs (AMD EPYC).", "search for the lowest product with the learned potential PET-MAD and D3(BJ) (109 atoms): 400 s on 16 vCPUs (Intel Xeon).", "r²SCAN+rVV10 relaxation of a molecule in our DFT code, with the learned potential PET-MAD choosing the steps, 2 runs (10 atoms): 21 to 38 s each on 8 vCPUs (AMD EPYC, Intel Xeon).", "r²SCAN+rVV10 single point of a molecule in our DFT code, with a search for lower electronic states, 2 runs (10 atoms): 21 to 58 s each on 8 vCPUs (AMD EPYC, Intel Xeon).", "rev-vdW-DF2 single point of a molecule in our DFT code, with a search for lower electronic states (37 atoms): 27 s on 16 vCPUs (AMD EPYC).", "RPBE single point of a molecule in our DFT code, with a search for lower electronic states (37 atoms): 30 s on 16 vCPUs (Intel Xeon).", "HSE06-D3(BJ) single point of a molecule in our DFT code, with a search for lower electronic states (37 atoms): 12 s on one H200.", "ωB97M-V single point of a molecule in our DFT code, with a search for lower electronic states (37 atoms): 19 s on one H200.", "rev-vdW-DF2 single point of a molecule in our DFT code, with a search for lower electronic states (10 atoms): 17 s on 8 vCPUs (AMD EPYC).", "RPBE single point of a molecule in our DFT code, with a search for lower electronic states (10 atoms): 8 s on 8 vCPUs (AMD EPYC).", "HSE06-D3(BJ) single point of a molecule in our DFT code, with a search for lower electronic states (10 atoms): 21 s on 8 vCPUs (AMD EPYC).", "ωB97M-V single point of a molecule in our DFT code, with a search for lower electronic states (10 atoms): 118 s on 8 vCPUs (Intel Xeon).", "rev-vdW-DF2 single point in our DFT code, with a search for lower electronic states (72 atoms): 105 s on 16 vCPUs (AMD EPYC).", "RPBE single point in our DFT code, with a search for lower electronic states (72 atoms): 93 s on 16 vCPUs (AMD EPYC).", "HSE06-D3(BJ) single point in our DFT code, with a search for lower electronic states (72 atoms): 22 s on one H200.", "ωB97M-V single point in our DFT code, with a search for lower electronic states (72 atoms): 56 s on one H200.", "rev-vdW-DF2 single points on 4 structures in our DFT code, with a search for lower electronic states (109 atoms): 540 s on 16 vCPUs (AMD EPYC).", "RPBE single points on 4 structures in our DFT code, with a search for lower electronic states (109 atoms): 442 s on 16 vCPUs (AMD EPYC).", "HSE06-D3(BJ) single points on 4 structures in our DFT code, with a search for lower electronic states (109 atoms): 101 s on one H200.", "ωB97M-V single points on 4 structures in our DFT code, with a search for lower electronic states (109 atoms): 282 s on one H200.", "r²SCAN+rVV10 force constants by finite differences in our DFT code, 6 runs (37 to 109 atoms): 561 to 2,732 s each on 16 vCPUs (AMD EPYC).", "r²SCAN+rVV10 force constants by finite differences in our DFT code (10 atoms): 163 s on 8 vCPUs (AMD EPYC)."]}